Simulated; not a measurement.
{"formula": "Ba2La(CO3)3F", "space_group": "P2_1/m", "property": "effective masses", "method": {"name": "r²SCAN without spin–orbit coupling or phonons, as the bare bands' conductivity masses, averaged over each edge's carriers at 300 K", "program": "The DFT code and BoltzTraP2 26.3.1"}, "notes": ["A carrier's mass is the harmonic mean over directions.", "The distance to the next band is the least at one k-point, among the states within 0.1 eV of the edge.", "A density-of-states mass gives the effective density of states at 300 K, and can lie under the conductivity mass where a band isn't parabolic.", "Values are capped at 50 mₑ. A heavier mass is only rough, and the interpolation's noise can make it far too light.", "Coordinates of k are in the reciprocal axes of the conventional cell.", "The remaining notes are on the crystal's structure and ground state.", "The gap in r²SCAN is typically 20 to 30% too narrow, by our tests."], "caution": "Some of these results are doubtful; see the notes after them.", "values": {"electron_mass_mₑ": "over 50", "electron_masses_by_direction_mₑ": {"along b": 49, "at 36° from the normal to the bc plane": "over 50", "at 36° from c": "over 50"}, "electron_density_of_states_mass_mₑ": 36, "effective_density_of_conduction_states_at_300_K_per_cm3": 5.5e+21, "conduction_bottom_at": "zone-boundary point k = (0.5, 0, 0)", "distance_to_the_next_conduction_band_eV": 0.0, "hole_mass_mₑ": 2.9, "hole_masses_by_direction_mₑ": {"along b": 1.5, "along a": 2.9, "normal to the ab plane": "over 50"}, "hole_density_of_states_mass_mₑ": 3.4, "effective_density_of_valence_states_at_300_K_per_cm3": 1.5e+20, "valence_top_at": "zone-boundary point k = (0.5, 0, −0.5)", "distance_to_the_next_valence_band_eV": 0.18}, "structure": {"cell": {"a": 6.656, "b": 5.118, "c": 13.144, "beta": 102.64}, "sites": [["Ba", "2e", 0.2152, 0.25, 0.4251], ["Ba", "2e", 0.2742, 0.25, 0.0835], ["La", "2e", 0.2262, 0.25, 0.7384], ["C", "2e", 0.6681, 0.25, 0.372], ["C", "2e", 0.7459, 0.25, 0.0718], ["C", "2e", 0.7856, 0.25, 0.7734], ["O", "2e", 0.611, 0.25, 0.799], ["O", "2e", 0.8083, 0.25, 0.3171], ["O", "2e", 0.8664, 0.25, 0.0086], ["O", "4f", 0.1221, 0.5338, 0.2375], ["O", "4f", 0.3215, 0.5322, 0.8989], ["O", "4f", 0.4016, 0.5309, 0.6039], ["F", "2e", 0.9814, 0.25, 0.5711]], "relaxed_in": "r²SCAN", "starting_structure": "a calculated one from the Materials Project"}, "ground_state": {"method": "r²SCAN", "program": "dft", "energy_above_hull_meV_per_atom": 0, "magnetic_order": "none"}, "notes_on_the_results": {"notes": ["The conduction band comes within 0.02 eV of its bottom at the zone-boundary point k = (0.5, 0, −0.5) too.", "Electrons, whose edge lies at the zone-boundary point k = (0.5, 0, 0): 49.2 mₑ along b, 200 at 36° from the normal to the bc plane and 310 at 36° from c, with a harmonic mean of 100. Their band comes within 0.02 eV of that edge at the zone-boundary point k = (0.5, 0, −0.5), where the gap counts as direct. Their density-of-states mass, with all bands and valleys, is 36.4 mₑ. At the edge's own wavevector, the next band lies 0.02 eV higher. Among the states within 0.1 eV of the edge, that vertical distance falls to zero.", "Holes, whose edge lies at the zone-boundary point k = (0.5, 0, −0.5): 1.50 mₑ along b, 2.86 along a and 440 normal to the ab plane, with a harmonic mean of 2.94. Their density-of-states mass, with all bands and valleys, is 3.35 mₑ. At the edge's own wavevector, the next band lies 0.27 eV lower. Among the states within 0.1 eV of the edge, that vertical distance falls to about 0.18 eV.", "HSE06 puts the conduction bottom at Γ, so the electrons' masses may differ from these."], "on_the_method": {"known_error": "We have no test on bands as narrow as its electrons', whose masses depend strongly on the functional, and whose real carriers often hop as small polarons, while in our tests the holes' masses of nine semiconductors were 13% off HSE06's."}}, "run_times": {"this_property": ["r²SCAN single point with band energies, 5 runs (32 atoms, 24 k-points): from 9 s (bands at 39 k-points) to 57 s (bands at 320 k-points) on 16 vCPUs (AMD EPYC), summing to 2.9 min.", "r²SCAN single point with band energies (32 atoms, 24 k-points, bands at 1 k-point): 14 s on 4 vCPUs (AMD EPYC).", "BoltzTraP2, band interpolation and Boltzmann transport (32 atoms, 18 bands, 258 irreducible k-points): 7 s on 4 vCPUs (AMD EPYC).", "Together these used 48 vCPU-minutes."]}}